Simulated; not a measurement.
{"formula": "SrY12Co6", "space_group": "Im-3", "property": "plasma frequency and Fermi velocity", "method": {"name": "r²SCAN", "program": "The DFT code and BoltzTraP2 26.3.1", "known_error": "In our tests on 28 metals, its plasma frequencies missed the measured ones by 13% in the median and were mostly too high, most of all in the magnets Fe and FeSn, at 1.7 and 2.6 times the measured."}, "notes": ["BoltzTraP2 interpolated the bands from 76 irreducible k-points. The sums over the Fermi surface are at 300 K, without spin–orbit coupling. The plasma frequency is Drude's, unscreened. All electrons are taken to have one mean free path λ, which isn't calculated. Correlations that make electrons heavier are left out.", "These are the figures of the magnetic order that is given, and can change much with that order.", "The remaining notes are on the crystal's structure and ground state.", "r²SCAN puts the magnetic metals Cr, Fe and Co too low in energy beside many of their compounds, so one that has been made can seem unstable, most of all where that element is among its competing phases.", "r²SCAN can give a metal moments that are too large, or that the real one lacks, and can choose the wrong order."], "structure": {"cell": {"a": 9.965}, "sites": [["Y", "24g", 0, 0.1943, 0.3154], ["Sr", "2a", 0, 0, 0], ["Co", "12e", 0.1094, 0, 0.5]], "relaxed_in": "r²SCAN", "starting_structure": "a guess, made by putting other elements into a known structure and scaling its cell"}, "values": {"plasma_frequency_eV": 1.43, "rms_fermi_velocity_1e5_m_per_s": 1.93, "resistivity_times_mean_free_path_1e-16_ohm_m2": 50.0, "spin_polarisation_of_current_percent": -2}, "ground_state": {"method": "r²SCAN", "program": "dft", "energy_above_hull_meV_per_atom": 85, "magnetic_order": "ferromagnetic"}, "notes_on_the_results": {"notes": ["The mean plasma frequency is 1.00 eV for the majority spin and 1.02 eV for the minority spin, which add in squares. In these sums the two spins have 0.24 and 0.31 states per eV and atom, with root-mean-square velocities of 2.05 and 1.83 × 10⁵ m/s. With one relaxation time, the current's spin polarisation is 2%, in favour of the minority spin."]}, "run_times": {"this_property": ["r²SCAN single point with band energies, 5 runs (19 atoms, 6×6×6 k-mesh, spin-polarised): from 46 s (bands at 18 k-points) to 2.5 min (bands at 320 k-points) on 16 vCPUs (Intel Xeon), summing to 8.0 min.", "BoltzTraP2, band interpolation and Boltzmann transport, 3 runs (19 atoms): from 4 s (19 bands, 18 irreducible k-points) to 5 s (20 bands, 76 irreducible k-points) on 4 vCPUs (AMD EPYC), summing to 13 s.", "Together these used 2.1 vCPU-hours."]}}